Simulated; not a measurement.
{"formula": "Li3BN2", "space_group": "P2_1/c", "property": "point defect", "of": {"defect": "Co on Li's site", "site": ["Li", "4e", 0.2428, 0.2078, 0.3136]}, "method": {"name": "DD-RSH-CAM supercell at one k-point, with the atoms held where r²SCAN left them after a search in PBEsol, and corrected for its size", "program": "VASP 6.6.1, with our DFT code for the band gap and the permittivities, and pydefect 0.10.1 for the correction", "known_error": "Only four levels of V to Ni in semiconductors were checked, which were 0.5 eV from measured ones on average and up to 1.2."}, "notes": ["Only the nearest neighbours are listed, so longer bonds may be left out.", "The remaining notes are on the crystal's structure and ground state.", "The gap in r²SCAN is typically 20 to 30% too narrow, by our tests."], "caution": "Some of these results are doubtful; see the notes after them.", "structure": {"cell": {"a": 5.105, "b": 7.039, "c": 6.722, "beta": 112.85}, "sites": [["Li", "4e", 0.2428, 0.2078, 0.3136], ["Li", "4e", 0.2487, 0.5126, 0.1247], ["Li", "4e", 0.2503, 0.5167, 0.5012], ["B", "4e", 0.2851, 0.6803, 0.8239], ["N", "4e", 0.0652, 0.5618, 0.7813], ["N", "4e", 0.4938, 0.2032, 0.1338]], "relaxed_in": "r²SCAN", "starting_structure": "a calculated one from the Materials Project"}, "values": {"host_band_gap_eV": 5.92, "stable_charges": [2, 1, 0, -1], "further_charges_may_be_stable": true, "transition_levels": [{"charges": "+2/+1", "above_valence_band_eV": 0.13, "below_conduction_band_eV": 5.79}, {"charges": "+1/0", "above_valence_band_eV": 4.61, "below_conduction_band_eV": 1.31}, {"charges": "0/-1", "above_valence_band_eV": 5.48, "below_conduction_band_eV": 0.45}]}, "ground_state": {"method": "r²SCAN", "program": "our DFT code", "energy_above_hull_meV_per_atom": 0, "magnetic_order": "none"}, "notes_on_the_results": {"notes": ["Charges from +4 to −2 were calculated, in a supercell of 96 atoms whose images lie 9.7 Å apart. There, at one mean-value k-point, away from Γ, VASP relaxed 39 defect structures with PBEsol, and then, with r²SCAN, the best at each charge that the defect held. A relaxation stops, often at its first step in the second functional, once it is predicted to gain under 4 meV more in the first or 8 meV in the second, and that gain is counted. One that runs out of steps may have up to 50 meV left. The size correction (after Kumagai and Oba) uses a static permittivity of 7.7 to 11.2 by axis. Of three sites it is on the one that is lowest at a charge of +2, by 0.03 and 0.34 eV in PBEsol. Its other charges were started only there, and on another site its levels may differ.", "VASP then ran DD-RSH-CAM on seven of the defect's structures and on the perfect cell, with the atoms held. Those are the states that were stable in r²SCAN or might become so, with any other spin that lay lowest in PBEsol but that neither of the two could hold, and the hybrid hasn't tested any other charge. The valence-band top is the perfect cell's highest level, moved by r²SCAN's step from its k-point to the true top, and the gap of 5.9 eV is DD-RSH-CAM's by our DFT code. DD-RSH-CAM's share of exact exchange falls from 100% at short range to 28% at long range, which is the inverse of the crystal's electronic permittivity, and is half way between at 0.4 Å.", "As the Fermi level rises through the gap, the defect's charge goes from +2 to +1, then 0, then −1. (+2/+1) lies 0.13 eV above the valence-band top and 5.79 eV below the conduction-band bottom. (+1/0) lies 4.61 eV above the valence-band top and 1.31 eV below the conduction-band bottom. (0/−1) lies 5.48 eV above the valence-band top and 0.45 eV below the conduction-band bottom.", "Counting from the valence-band top, the study from r²SCAN's energies, in HSE06's gap of 4.7 eV, has (+2/+1) at 0.31 eV; (+1/0) at 2.57 eV; (0/−1) at 3.40 eV; (−1/−2) at 4.05 eV. That puts (+2/+1) 4.39 eV, (+1/0) 2.13 eV, (0/−1) 1.30 eV and (−1/−2) 0.65 eV below HSE06's conduction-band bottom.", "At a charge of +2, with four unpaired electrons and 85% of the atoms' spin on one Co, it has 4 N at 1.93 to 1.98 Å and 2 Li at 2.57 to 2.60 Å, where Li had 4 N at 2.08 to 2.17 Å and 2 Li at 2.50 Å. At a charge of +1, with three unpaired electrons and 96% of the atoms' spin on one Co, it has 4 N at 2.03 to 2.09 Å and 2 Li at 2.56 Å, where Li had 4 N at 2.08 to 2.17 Å and 2 Li at 2.50 Å. At a charge of 0, with two unpaired electrons and 90% of the atoms' spin on one Co, it has 3 N at 2.02 to 2.10 Å, 2 B at 2.34 to 2.46 Å and 2 Li at 2.67 Å, where Li had 4 N at 2.08 to 2.17 Å and 2 Li at 2.50 Å (of which 1 N is now 2.53 Å away), and lies 0.3 Å off the site. At a charge of −1, with one unpaired electron and 79% of the atoms' spin on one Co, it has 2 N at 1.93 to 1.95 Å, 2 B at 2.06 to 2.13 Å and 1 Li at 2.28 Å, where Li had 4 N at 2.08 to 2.17 Å and 2 Li at 2.50 Å (of which 2 Li are now 2.72 to 2.85 Å away and 2 N are now 2.79 to 2.84 Å away), and lies 0.8 Å off the site.", "At a charge of −1, DD-RSH-CAM leaves a force of 0.8 eV/Å, net of any in the perfect cell, on an atom, so that state might gain up to some tenths of an eV by relaxing.", "Where Co has a partly filled d or f shell, its levels are less sure, since its structures and spins come from semilocal functionals, and a hybrid too can misplace such a shell. That near the valence-band top, and at so high a charge, (+2/+1) may not lie in the gap at all, given the error of the correction for the cell's size.", "These further numbers aren't settled. Another state at a charge of +4 isn't counted, since a carrier is held only weakly or loosely, and a distortion that wasn't calculated might trap it. If it is counted, then by DD-RSH-CAM's own states, at +4, +2, +1, 0, −1 and −2, (+4/+2) lies 0.06 eV above the valence-band top. The energy of so spread a hole depends on the cell. At its one k-point, the perfect crystal's highest filled level lies 0.06 eV below the valence-band top, and the hole gains up to 0.52 eV by exchange with itself.", "In the study in r²SCAN, the last hole at a charge of +2 is bound hardly more deeply, if at all, than one that traps itself in the perfect crystal, which gains perhaps 0.26 eV with its self-interaction avoided. So it may belong or pass to the host, and that charge may not be stable."]}, "run_times": {"this_property": ["Our DFT code, r²SCAN DFPT permittivity and Born charges with their ground state (24 atoms, 48 k-points, further k-points of its own for the field's response): 12 s on 16 vCPUs (AMD EPYC).", "Our DFT code, RPA@r²SCAN dielectric matrix at one q-point with its ground state (24 atoms, 4 k-points, 928 empty bands, 150 eV screening cutoff): 36 s on 16 vCPUs (Intel Xeon).", "Our DFT code, DD-RSH-CAM single point (24 atoms, 24 k-points): 17 s on 16 vCPUs (AMD EPYC).", "Our DFT code, DD-RSH-CAM's screened stand-in single point with band energies (24 atoms, 24 k-points, bands at 3 k-points): 27 s on 16 vCPUs (AMD EPYC).", "Our DFT code, r²SCAN single point (24 atoms, 48 k-points): 10 s on 4 vCPUs (Intel Xeon).", "Our DFT code, HSE06 single point with band energies (24 atoms, 24 k-points, bands at 3 k-points): 40 s on 16 vCPUs (AMD EPYC).", "Our DFT code, r²SCAN single point with band energies (24 atoms, 90 k-points, bands at 4 k-points): 18 s on 4 vCPUs (AMD EPYC).", "Our DFT code, r²SCAN DFPT Γ-point phonons, permittivity and Born charges with their ground state (24 atoms, 48 k-points, further k-points of its own for the field's response): 36 s on 16 vCPUs (AMD EPYC).", "pydefect, finite-size charge corrections, 47 runs: 2 to 3 s each on 4 vCPUs, summing to 1.8 min.", "Its runs, timed or not, include those on the perfect crystal, and the semilocal search for the defect's structures."]}}